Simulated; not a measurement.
{"step": "H in the O vacancy + H on a nearby anion → the vacancy + H₂, in a cell of charge +2", "site": "a vacancy of O", "place": "0.5 Å into the amorphous In₃GaZn₂O₈ from interface 2, amorphous In₃GaZn₂O₈ over amorphous HfO₂", "stack": "amorphous HfO₂ on amorphous In₃GaZn₂O₈", "series": ["the reactions of one O vacancy (at O238, a vacancy of O) in a stack of amorphous HfO₂ on amorphous In₃GaZn₂O₈, by the reagent", "the step H in the O vacancy + H on a nearby anion → the vacancy + H₂, in a cell of charge +2, at the O vacancy of amorphous In₃GaZn₂O₈ in a stack of amorphous HfO₂ on amorphous In₃GaZn₂O₈, by its depth at interface 2, amorphous In₃GaZn₂O₈ over amorphous HfO₂", "H in the O vacancy + H on a nearby anion → the vacancy + H₂, in a cell of charge +2, at the vacancy that O238 leaves in a stack of amorphous HfO₂ on amorphous InGa₃Zn₂O₈, and in stacks made from the same glass, by the channel's share of In among In and Ga"], "model": "The clean cell has 260 atoms and is 11.0 × 11.0 Å in the plane. It repeats 14 Å of amorphous In₃GaZn₂O₈ and 12 Å of amorphous HfO₂, with no vacuum. The periodic stack has 14 Å of amorphous In₃GaZn₂O₈ and 12 Å of amorphous HfO₂, with two abrupt interfaces and no hydrogen. Both glasses were melted and quenched together, with walls to keep their cations from mixing, on the learned potential NEP89, and then annealed on the learned potential PET-MAD, while a restraint kept the layers from polarising along the normal. This one was chosen from 8 that r²SCAN relaxed, by their energies, gaps, built-in fields and odd coordinations. It was quenched as InGaZnO₄, and In then replaced half of the Ga, evenly in depth and on the sites with more neighbours. r²SCAN aged it by keeping whichever of 812 local disturbances lowered it, and relaxed its atoms and its period at a fixed area. The glass rearranged on that replacement, with atoms moving by up to 2.3 Å, so a site may have other neighbours than in the InGaZnO₄ stack. The disorder of so small a cell leaves a built-in field of about 0.4 V/nm in the amorphous In₃GaZn₂O₈, in r²SCAN. It is one model of many possible local structures.", "method": "Plane-wave PAW DFT in our DFT code, with waves that fade out about a cutoff of 510 eV and end at 561, the one k-point (¼, ¼, ¼) and 0.01 eV of Gaussian smearing. A model of springs sketched routes for this step, with its possible partners and the sides from which they meet. A learned potential followed those, and proposed 4 routes. The meta-GGA r²SCAN took a single point at each one's top, and relaxed the ends of each, with all atoms free in a fixed lattice. It ran a climbing-image nudged elastic band of five inner images on 3 of them, and the one with about the lowest top is given, with a preference for the named bonds and for low ends. The screened hybrid HSE06 then relaxed that route's ends and band again. The values in the double range-separated hybrid HISS are single points on HSE06's structures. A charge's periodic images are removed by this study's own solution of Komsa and Pasquarello's model for layered dielectrics. A band edge is the bulk's in the same functional, lined up by the potential in its layer. Every functional's start, top and end were solved with a search for lower electronic states. This is one step at one site of one model, and another mechanism can be lower. The energies have no vibrations, tunnelling or temperature.", "known_errors": "Against 10 measured activation energies of H₂'s reaction with dangling bonds and of the H's loss, with zero-point terms, HSE06 was 0.35 eV off on average (16% of their size). That missed our marks, but beat predicting no change between like cases. The others' mean misses were: HISS 0.36 eV (17%), r²SCAN 0.39 eV (18%). At the Si and Ge of a channel, its barriers counted from H₂ in the gas were on average 0.33 eV too low (21%), and its energies to free an H atom 0.48 eV too high (18%). Some of the measured barriers count from H₂ dissolved in the oxide, which could move that first error by 0.1 eV (6%) either way. Those are all in Si, SiGe, SiC or SiO₂, and no other material's, passivant's or step's energy was checked. In 162 cases drawn at random, a wider search from another seed found a top over 0.1 eV lower in r²SCAN for 11, by up to 1.05 eV (65% of its barrier). In 124 cases, VASP's r²SCAN barrier on the same structures differed by 0.01 eV on average (0.9%).", "notes": ["The two paths differ in whether In27–O240 changes, so some of the functionals' spread may come from that."], "conventions": "The reaction energy is the end's less the start's. Each is this route's own local minimum, with the reactants or the products side by side, and their lowest form can lie well under it. Atoms keep their numbers in the clean stack, but for added ones and the site's own H, which follow those, and z runs across the layers. Each near atom is given in one periodic image, so a bond may cross the cell's edge. An IAO charge is an atom's charge in our DFT code's intrinsic atomic orbitals. This thin cell's gap is wider than the bulk's, so it can hold a carrier on atoms that it would leave in a thick layer.", "bonds_in_HSE06": {"broken": ["In24–O206", "In27–O240", "Zn46–H261", "O125–H262"], "formed": ["In27–O207", "Zn49–O206", "H261–H262"]}, "barrier_eV": {"HSE06": 1.24, "HISS": 1.3, "r²SCAN": 1.18}, "reverse_barrier_eV": {"HSE06": 0.03, "HISS": 0.06, "r²SCAN": 0.05}, "reaction_energy_eV": {"HSE06": 1.21, "HISS": 1.24, "r²SCAN": 1.13}, "agreement_of_the_functionals": {"spread_of_the_barrier": "0.12 eV, or 10% of HSE06's barrier", "all_give_the_reaction_energy_one_sign": true}, "paths": {"HSE06": {"distance_along_it_angstrom": [0.0, 0.95, 1.95, 2.74, 3.93, 4.79, 5.27], "uncorrected_energy_eV": [0.0, 0.05, 0.18, 0.63, 0.76, 1.25, 1.22], "lengths_angstrom": {"In24–O206": [2.23, 2.3, 2.87, 2.86, 2.81, 2.75, 2.73], "In27–O207": [3.01, 2.28, 2.26, 2.27, 2.25, 2.24, 2.27], "In27–O240": [2.22, 2.73, 2.76, 2.73, 2.74, 2.72, 2.67], "In35–H261": [2.18, 2.24, 2.23, 2.27, 2.75, 2.81, 2.66], "Zn46–H261": [1.65, 1.66, 1.71, 1.71, 1.67, 1.85, 2.02], "Zn49–O206": [3.16, 2.93, 2.23, 2.23, 2.21, 2.12, 2.1], "O125–H262": [0.97, 0.96, 0.98, 1.58, 2.41, 2.88, 2.97], "Hf149–H261": [2.37, 2.32, 2.33, 2.34, 2.21, 2.38, 2.5], "Hf155–H261": [3.45, 3.4, 3.47, 3.53, 3.56, 3.53, 3.67], "O230–H262": [2.82, 2.36, 1.7, 1.01, 0.98, 1.48, 1.92], "H261–H262": [3.04, 2.78, 2.75, 2.32, 1.47, 0.84, 0.77]}}, "r²SCAN": {"distance_along_it_angstrom": [0.0, 0.9, 1.7, 2.64, 3.46, 4.31, 4.89], "uncorrected_energy_eV": [0.0, 0.12, 0.56, 0.74, 0.8, 1.19, 1.14], "lengths_angstrom": {"In24–O206": [2.25, 2.27, 2.28, 2.3, 2.74, 2.74, 2.7], "In27–O207": [2.86, 2.82, 2.75, 2.53, 2.32, 2.31, 2.35], "In35–H261": [2.15, 2.2, 2.21, 2.48, 2.74, 2.83, 2.65], "Zn46–H261": [1.65, 1.65, 1.65, 1.63, 1.65, 1.84, 2.05], "Zn49–O206": [3.1, 3.03, 3.0, 2.91, 2.29, 2.15, 2.12], "O125–H262": [0.97, 0.97, 1.42, 2.13, 2.4, 2.85, 2.95], "Hf149–H261": [2.4, 2.34, 2.33, 2.28, 2.24, 2.37, 2.51], "Hf155–H261": [3.42, 3.48, 3.54, 3.57, 3.57, 3.53, 3.69], "O230–H262": [2.79, 1.88, 1.07, 0.98, 0.99, 1.47, 2.0], "H261–H262": [2.96, 2.76, 2.51, 1.73, 1.45, 0.85, 0.77]}}}, "hydrogen's_vibrations_in_r²SCAN": {"moving_atoms_with_all_others_held": ["H261", "H262"], "harmonic_modes_per_cm": {"start": [707, 774, 842, 917, 1428, 3480], "top": [317, 632, 799, 1128, 1311, 2768], "end": [482, 505, 625, 747, 902, 3969]}, "note": "The top's unstable mode needs atoms that are held here, so it isn't among these, and the top's zero-point term keeps a mode too many.", "zero_point_energy_to_add_eV": {"barrier": {"H": -0.074, "D": -0.052}, "reverse_barrier": {"H": -0.017, "D": -0.012}, "reaction_energy": {"H": -0.057, "D": -0.04}}}, "rates": {"about": "Estimates as (kT/h) exp(−barrier/kT), with any zero-point term above, and with no entropy or tunnelling. They are for atoms that already lie as at that end, so the supply of a reactant isn't in them. A barrier under 0.15 eV has none, nor has a path with no top between its ends, or an end that is held or that lies over a dip. The isotope ratio is from the harmonic partition functions of the modes above. An error of 0.1 eV is a factor of 18 at 125 °C, and of 6 at 400 °C.", "forward at 125 °C": {"log10_per_second": {"HSE06": -1.8, "HISS": -2.6, "r²SCAN": -1.1}, "spread_in_decades": 1.5, "rate_over_that_with_D_for_every_moving_H": 1.7}, "forward at 400 °C": {"log10_per_second": {"HSE06": 4.4, "HISS": 4.0, "r²SCAN": 4.9}, "spread_in_decades": 0.9, "rate_over_that_with_D_for_every_moving_H": 1.3}}, "electrons_in_HSE06": {"gap of amorphous In₃GaZn₂O₈, eV": 2.26, "start": {"iao_charges": {"H261": -0.42, "H262": 0.35, "Zn46": 1.43, "In35": 1.07, "Hf149": 1.48, "Hf155": 1.55, "O230": -0.99}, "localised orbitals over the valence edge of amorphous In₃GaZn₂O₈": [{"eV": 4.92, "spin": "both", "filling": 0.0, "largest_shares": {"H261": 0.06, "In35": 0.05, "Zn46": 0.04, "Hf149": 0.04}}]}, "top": {"iao_charges": {"H261": -0.2, "H262": 0.14, "Zn46": 1.47, "In35": 1.16, "Hf149": 1.5, "Hf155": 1.55, "O230": -0.93}}, "end": {"iao_charges": {"H261": -0.05, "H262": 0.06, "Zn46": 1.46, "In35": 1.15, "Hf149": 1.5, "Hf155": 1.55, "O230": -0.96}}}, "ends_in_HSE06": {"start": [{"atom": "H261", "bonds_angstrom": {"Zn46": 1.653, "Hf149": 2.374}, "bond_angles_degrees": [109.0]}, {"atom": "H262", "bonds_angstrom": {"O125": 0.969}}, {"atom": "Zn46", "bonds_angstrom": {"H261": 1.653, "O99": 1.92, "O81": 1.986, "O96": 2.057}, "bond_angles_degrees": [93.4, 99.4, 101.9, 116.4, 120.4, 122.7]}, {"atom": "In35", "bonds_angstrom": {"O134": 2.13, "O230": 2.137, "O234": 2.161, "O103": 2.211, "O62": 2.215}}, {"atom": "Hf149", "bonds_angstrom": {"O183": 2.004, "O244": 2.02, "O256": 2.024, "O108": 2.046, "O207": 2.05, "H261": 2.374}}, {"atom": "Hf155", "bonds_angstrom": {"O186": 2.035, "O230": 2.064, "O256": 2.071, "O189": 2.083, "O192": 2.087, "O106": 2.36, "O125": 2.729}}, {"atom": "O230", "bonds_angstrom": {"Zn50": 1.932, "Hf155": 2.064, "In35": 2.137}, "bond_angles_degrees": [95.2, 121.3, 133.9]}], "end": [{"atom": "H261", "bonds_angstrom": {"H262": 0.771}}, {"atom": "H262", "bonds_angstrom": {"H261": 0.771}}, {"atom": "Zn46", "bonds_angstrom": {"O99": 1.848, "O96": 1.929, "O81": 1.953}, "bond_angles_degrees": [95.4, 130.7, 132.1]}, {"atom": "In35", "bonds_angstrom": {"O230": 2.068, "O134": 2.07, "O234": 2.105, "O103": 2.199, "O62": 2.223}}, {"atom": "Hf149", "bonds_angstrom": {"O256": 1.97, "O183": 1.983, "O244": 2.009, "O108": 2.042, "O207": 2.09}}, {"atom": "Hf155", "bonds_angstrom": {"O230": 2.066, "O256": 2.083, "O186": 2.095, "O192": 2.097, "O189": 2.117, "O106": 2.354, "O125": 2.355}}, {"atom": "O230", "bonds_angstrom": {"Zn50": 1.926, "Hf155": 2.066, "In35": 2.068}, "bond_angles_degrees": [101.6, 126.7, 131.3]}]}, "near_atoms_in_HSE06_angstrom": {"start": {"H262": [1.91, 1.31, -0.18], "H261": [-0.8, -0.04, 0.03], "O230": [1.44, -1.38, 0.55], "Zn46": [-0.51, 1.53, 0.43], "O256": [0.67, -0.07, -2.1], "In35": [-0.51, -1.78, 1.31], "Zn50": [1.87, -0.03, 1.86], "Hf149": [-1.34, -0.16, -2.28], "Hf155": [1.88, -1.62, -1.46], "O125": [2.62, 0.9, -0.7], "O207": [-3.07, -0.14, -1.17], "O96": [1.09, 1.88, 1.68], "O99": [-0.14, 2.83, -0.93], "O103": [0.38, -0.66, 2.99], "O81": [-1.84, 1.84, 1.87], "O234": [-2.22, -0.92, 2.32], "O186": [0.8, -3.26, -0.93], "Zn54": [-1.11, 0.53, 3.25], "O62": [-1.82, -2.95, -0.04], "In27": [-3.57, 0.68, 1.69], "O244": [-1.43, -2.14, -2.65], "Hf162": [2.12, 1.4, -2.8], "O108": [-2.2, 1.6, -2.88], "O70": [3.85, -0.09, 1.71], "O134": [0.01, -3.71, 2.04], "Zn44": [1.49, -4.02, 0.73], "O106": [3.08, -0.46, -3.13], "O183": [-1.29, -0.24, -4.28], "In39": [4.4, 1.48, 0.33], "O189": [1.8, -2.73, -3.21], "O192": [3.87, -2.17, -1.12], "O204": [2.62, 3.21, -2.02], "Zn49": [0.55, 3.74, 1.64], "O240": [-4.71, 0.95, 3.57], "O206": [2.56, 5.28, 3.53], "In24": [3.86, -3.96, 3.95]}, "top, those over 0.1 Å from the start": {"H262": [0.0, 0.0, 0.0], "H261": [-0.73, 0.41, -0.09], "O230": [1.02, -1.0, 0.39], "Zn46": [-0.25, 2.07, 0.57], "O256": [0.62, -0.07, -2.23], "In35": [-0.52, -1.94, 1.43], "Zn50": [1.81, 0.11, 1.78], "Hf155": [1.92, -1.49, -1.46], "O125": [2.68, 0.63, -0.86], "O207": [-2.87, -0.09, -0.88], "O96": [1.07, 1.99, 2.0], "O99": [-0.11, 2.85, -1.12], "O81": [-1.78, 1.85, 1.78], "O234": [-2.16, -0.89, 2.21], "O186": [0.84, -3.17, -0.84], "In27": [-3.39, 0.62, 1.19], "Hf162": [2.11, 1.43, -2.69], "O134": [0.04, -3.82, 2.08], "Zn44": [1.5, -4.15, 0.68], "In39": [4.29, 1.41, 0.22], "O204": [2.65, 3.22, -1.91], "Zn49": [0.87, 3.93, 2.23], "O240": [-4.67, 0.86, 3.57], "O206": [2.3, 4.98, 3.39], "In24": [3.94, -3.88, 3.98]}, "end, those over 0.1 Å from the start": {"H262": [-0.14, 0.11, -0.03], "H261": [-0.88, 0.32, 0.07], "O230": [1.19, -1.18, 0.47], "Zn46": [-0.24, 2.16, 0.6], "In35": [-0.48, -1.92, 1.44], "Zn50": [1.83, 0.12, 1.74], "Hf155": [1.92, -1.51, -1.43], "O125": [2.67, 0.64, -0.83], "O207": [-2.84, -0.09, -0.86], "O96": [1.08, 2.0, 1.99], "O99": [-0.11, 2.82, -1.12], "O81": [-1.78, 1.86, 1.77], "O234": [-2.14, -0.89, 2.2], "In27": [-3.4, 0.62, 1.22], "Hf162": [2.09, 1.42, -2.66], "O134": [0.05, -3.82, 2.08], "Zn44": [1.51, -4.12, 0.68], "In39": [4.3, 1.42, 0.22], "O204": [2.65, 3.21, -1.88], "Zn49": [0.9, 3.95, 2.26], "O240": [-4.65, 0.87, 3.56], "O206": [2.32, 5.0, 3.4], "In24": [3.94, -3.88, 3.98]}}, "other_routes_in_r²SCAN": ["Its top lies 0.20 eV over the given one's.", "Its top lies 0.21 eV over the given one's."], "run_times": ["r²SCAN relaxation in our DFT code (260 atoms): 135 s on 16 vCPUs (AMD EPYC).", "r²SCAN single point with a search for lower states in our DFT code, 4 runs (260 to 261 atoms): 187 to 306 s each on 32 vCPUs (AMD EPYC).", "sketches of the reaction's routes from a model of springs: 5 s on 2 vCPUs (AMD EPYC).", "searches for saddles and their ends with a learned potential, and not DFT (261 atoms): 42 s on one shared H100.", "r²SCAN single point in our DFT code, 4 runs (261 atoms): 163 to 178 s each on 16 vCPUs (Intel Xeon).", "r²SCAN relaxation of a reaction's end in our DFT code, 8 runs (261 atoms): 217 to 734 s each on 16 vCPUs (AMD EPYC, Intel Xeon).", "r²SCAN elastic band in our DFT code, 3 runs (261 atoms): 1,209 to 2,254 s each on 32 vCPUs (Intel Xeon).", "HSE06 relaxation in our DFT code (260 atoms): 35 s on one H200.", "HSE06 single point with a search for lower states in our DFT code (260 atoms): 1,199 s on 32 vCPUs (AMD EPYC).", "HSE06 relaxation of a reaction's end in our DFT code, 2 runs (261 atoms): 23 to 28 s each on one H200.", "HSE06 elastic band in our DFT code (261 atoms): 164 s on one H200.", "HSE06 single point with a search for lower states in our DFT code, 3 runs (261 atoms): 58 to 65 s each on one H200.", "HISS single point with a search for lower states in our DFT code, 3 runs (261 atoms): 80 to 100 s each on one H200.", "HISS single point with a search for lower states in our DFT code (260 atoms): 1,479 s on 32 vCPUs (AMD EPYC).", "r²SCAN displacements of hydrogen in our DFT code, 3 runs (261 atoms): 450 to 1,029 s each on 16 vCPUs (AMD EPYC, Intel Xeon)."]}